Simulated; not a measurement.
{"material": "amorphous SiO₂/largely crystalline HfO₂ with an oxide layer of 50% Gd and 50% Zr", "family": "dipole layers between amorphous silica and largely crystalline hafnia", "design": {"dopant": "Gd", "codopant": "Zr", "share": 50}, "added_cations_1e14_per_cm2": {"Gd": 3.63, "Zr": 3.63}, "method": "Learned potentials made this structure. NEP89 quenched the two films, and PET-MAD relaxed them, and then, with every mass set to 25 u, melted the middle of the stack at 5000 K, held it at 3200 K for 4.5 ps, cooled it to 1400 K in 9 ps and then to 100 K, and relaxed it. r²SCAN in VASP at 420 eV (PAW, Γ point, dipole correction) then relaxed it for up to 12 steps, towards 0.12 eV/Å. Atoms tagged 0 stayed where the potentials put them, and those tagged 2 moved as one body. A threshold shift is the vacuum step of a blank, which is the same stack with a layer of HfO₂, less this stack's. The learned potential is poor for open 4f shells, so it melted Y in place of Gd, and only the DFT relaxation tells the two apart. There Gd is trivalent, with its 4f electrons held in the core, so their levels are left out of the gap. Our DFT code has no PAW file of Eu, Gd or Yb with 4f in the core, so VASP calculated these cells. The undoped ones are our DFT code's.", "check_against_measurements": "This method missed its check: for six elements, differences between mean shifts were 0.32 V off, where 0.25 was allowed and predicting no change gives 0.44. That supports a large change's direction, and not its size. The other quantities are unchecked. Measured with Gd alone, in other stacks: about −0.35 V from a cap of unknown dose, though +0.11 V without the gate's silicon overlayer (Caraveo-Frescas et al., Applied Physics Letters, 2012). No measured shift was compared for Zr.", "limits": "There is no silicon channel, gate metal or fixed charge, and the layer was put at the interface by hand. The potentials have no explicit long-range electrostatics. PET-MAD's energies favour large dipoles more than r²SCAN's do, so it probably exaggerates differences between layers. The slab's free faces can set its gap. The melt's height is fixed by an assumed volume for each oxide, which the added thickness mostly repeats.", "note": "This is one small glass. Its step scatters from glass to glass by 0.6 to 1.2 V, depending on the layer, so only the mean of many is a prediction. A state's shares are of its weight inside VASP's PAW spheres, and another division would give other shares.", "zero_of_the_shifts": "The blank only adds HfO₂ to HfO₂, which should shift nothing, yet its vacuum step lies 0.26 ± 0.05 V from that of the stack with no layer, for an unknown cause. So the zero of these shifts is unsure by about that much, and those from the blank were mostly more negative than the measured ones. This layer's mean shift is negative from the blank and positive from the stack with no layer, so the calculation doesn't show which way it moves a threshold.", "threshold_shift_of_all_cells_V": {"mean": -0.202, "standard_error": 0.063, "cells": 128, "mean_from_the_stack_with_no_layer": 0.063}, "r2SCAN": {"vacuum_step_hafnia_less_silica_eV": -1.748, "slab_gap_eV": 3.746, "highest_filled_state_shares": {"O": 0.95, "Si": 0.01, "Hf": 0.0, "Zr": 0.0, "Gd": 0.04}, "lowest_empty_state_shares": {"O": 0.2, "Si": 0.0, "Hf": 0.79, "Zr": 0.01, "Gd": 0.0}, "threshold_shift_V": 0.798, "largest_force_left_eV_per_angstrom": 0.283, "dopants": {"Gd": {"effective_coordination_number": 5.25, "oxygen_bond_angstrom": 2.283, "share_of_its_oxygens_on_Si": 0.43, "share_of_its_oxygens_on_Hf": 0.57}, "Zr": {"effective_coordination_number": 5.36, "oxygen_bond_angstrom": 2.093, "share_of_its_oxygens_on_Si": 0.24, "share_of_its_oxygens_on_Hf": 0.71}}, "Si_O_Si_bridges": 43, "oxygens_on_one_Si": 10, "O_O_bonds": 0}, "structure_from_the_learned_potentials": {"cell_angstrom": [10.5, 10.5, 29.0], "elements": "O O O O Si O O Si O O O Si O O Si O O Si O O O O O O O O O O Si O Si O Si O O Si O Si O O O O Si O Si O O Si O O Si Si Si O O Si O O O O O Si Si O Si Si O Si Si Si O O O O O O O O O O Hf Hf Hf Hf Hf O Hf O O Hf Hf O O O O O O O O Hf O O O Hf Hf O Hf O O Hf Hf O Hf O O Hf O O O O O O Hf O O Hf Hf Hf O O Hf Hf Hf O Hf O O O O O O O O O O Zr O Gd O Gd Zr O O O O O Gd O Gd O Zr O O Zr O O", "tags": "0100001010110000100011001011011001110111011010101010100011111110001101102121212122212111221212222211221212211112222121111221121121112222111112211111111111111111111111", "positions_angstrom": [[1.927, 1.31, 7.714], [6.538, 7.846, 10.988], [3.949, 4.829, 5.942], [0.362, 1.265, 5.593], [1.901, 1.433, 6.081], [4.692, 8.739, 5.458], [2.11, 7.324, 14.914], [2.369, 4.428, 6.072], [0.235, 2.038, 12.245], [0.579, 6.617, 7.516], [0.096, 6.792, 12.066], [3.639, 7.285, 14.245], [9.398, 4.539, 7.293], [5.057, 4.369, 8.143], [8.849, 8.543, 6.138], [2.846, 0.21, 5.566], [0.046, 9.933, 12.275], [0.757, 1.27, 8.83], [10.086, 7.746, 5.417], [2.122, 8.178, 5.937], [8.592, 1.048, 13.459], [7.697, 5.946, 12.328], [7.41, 8.107, 5.505], [7.438, 3.297, 8.519], [5.694, 2.562, 10.2], [5.612, 6.641, 6.752], [4.338, 8.165, 9.838], [3.94, 7.346, 12.595], [5.364, 5.053, 6.712], [1.016, 4.422, 11.784], [3.707, 2.285, 12.478], [6.166, 9.104, 7.576], [8.04, 3.655, 7.042], [2.662, 2.542, 11.271], [0.206, 5.345, 9.62], [9.139, 8.13, 9.298], [9.86, 1.13, 8.025], [10.119, 0.825, 13.092], [4.707, 3.516, 12.702], [0.617, 2.652, 9.693], [2.357, 2.89, 5.519], [8.366, 9.34, 10.034], [7.301, 6.404, 10.812], [6.804, 4.389, 6.231], [1.108, 2.918, 11.226], [1.598, 4.3, 7.528], [4.487, 0.981, 11.913], [5.981, 8.136, 6.269], [6.763, 0.214, 11.35], [1.528, 5.65, 5.318], [5.533, 1.007, 10.692], [9.491, 1.085, 6.438], [6.112, 3.835, 9.298], [8.904, 10.156, 5.986], [3.611, 9.394, 7.764], [0.962, 7.053, 5.999], [2.934, 1.929, 13.847], [0.143, 8.323, 9.895], [8.486, 6.7, 9.764], [1.067, 0.167, 9.925], [6.359, 5.145, 10.3], [7.404, 9.243, 11.354], [3.304, 7.73, 11.05], [8.875, 8.168, 7.712], [4.966, 9.235, 8.655], [0.256, 5.11, 8.031], [2.287, 8.942, 11.38], [0.89, 5.854, 11.029], [3.306, 9.262, 6.165], [0.822, 9.427, 10.911], [5.164, 0.154, 9.379], [8.444, 2.309, 6.218], [2.672, 6.511, 23.62], [2.729, 10.39, 20.042], [2.668, 1.261, 23.623], [6.363, 0.189, 15.706], [6.17, 8.951, 23.679], [4.514, 8.298, 15.136], [4.417, 1.301, 21.669], [8.634, 3.372, 16.669], [9.671, 5.14, 22.149], [4.42, 2.554, 23.253], [0.922, 7.803, 23.251], [2.276, 3.798, 18.207], [7.919, 7.804, 23.25], [5.725, 7.871, 19.764], [0.589, 6.414, 19.387], [9.744, 10.397, 20.046], [7.92, 1.304, 21.668], [0.921, 2.553, 23.251], [1.019, 0.944, 19.367], [2.671, 8.951, 23.682], [4.665, 1.161, 18.541], [0.922, 4.025, 21.863], [0.916, 1.302, 21.667], [2.671, 3.702, 23.68], [9.669, 6.508, 23.621], [7.918, 6.553, 21.666], [9.686, 5.842, 15.197], [9.525, 9.044, 17.763], [6.169, 6.51, 23.621], [9.671, 3.699, 23.674], [9.507, 7.742, 19.426], [2.673, 10.39, 22.154], [4.54, 9.528, 19.423], [6.17, 1.261, 23.623], [6.17, 5.14, 22.15], [7.115, 2.771, 19.215], [9.557, 5.24, 20.059], [7.546, 6.923, 19.52], [4.703, 2.598, 19.842], [7.92, 9.276, 21.863], [6.17, 10.39, 22.153], [9.671, 8.948, 23.674], [6.171, 3.702, 23.677], [8.045, 0.994, 19.569], [4.418, 6.551, 21.664], [7.501, 8.278, 17.908], [6.198, 5.389, 20.078], [4.827, 9.417, 17.431], [1.408, 2.055, 17.642], [4.42, 4.024, 21.863], [4.42, 7.802, 23.251], [0.858, 9.948, 17.936], [4.404, 4.142, 18.593], [7.921, 2.554, 23.251], [7.963, 5.235, 16.025], [8.84, 3.809, 18.649], [4.42, 9.274, 21.864], [2.468, 5.416, 19.873], [4.673, 0.859, 16.57], [4.423, 6.267, 19.283], [9.672, 10.389, 22.151], [0.924, 9.276, 21.864], [2.671, 5.139, 22.15], [7.92, 4.026, 21.862], [7.174, 6.935, 15.088], [5.408, 6.299, 17.43], [6.287, 0.014, 20.079], [3.238, 7.928, 18.928], [8.545, 0.367, 17.753], [9.671, 1.257, 23.623], [0.919, 6.55, 21.666], [0.462, 4.814, 18.043], [2.846, 5.571, 17.124], [6.55, 8.568, 16.145], [0.264, 0.898, 14.659], [8.471, 0.96, 15.571], [8.006, 8.916, 12.776], [5.765, 5.163, 13.216], [1.052, 5.777, 16.005], [0.656, 7.36, 17.429], [2.699, 2.618, 19.82], [6.333, 4.322, 15.235], [2.406, 6.432, 10.664], [8.778, 9.121, 15.818], [9.118, 7.354, 13.533], [8.039, 5.643, 17.953], [2.565, 8.67, 16.905], [1.417, 3.891, 15.624], [4.643, 4.788, 16.373], [9.833, 2.311, 19.432], [4.138, 5.751, 14.598], [1.832, 1.919, 15.468], [3.861, 2.803, 16.435], [2.912, 0.199, 16.053]]}, "structure_after_r2SCAN": {"cell_angstrom": [10.5, 10.5, 29.0], "elements": "O O O O Si O O Si O O O Si O O Si O O Si O O O O O O O O O O Si O Si O Si O O Si O Si O O O O Si O Si O O Si O O Si Si Si O O Si O O O O O Si Si O Si Si O Si Si Si O O O O O O O O O O Hf Hf Hf Hf Hf O Hf O O Hf Hf O O O O O O O O Hf O O O Hf Hf O Hf O O Hf Hf O Hf O O Hf O O O O O O Hf O O Hf Hf Hf O O Hf Hf Hf O Hf O O O O O O O O O O Zr O Gd O Gd Zr O O O O O Gd O Gd O Zr O O Zr O O", "tags": "0100001010110000100011001011011001110111011010101010100011111110001101102121212122212111221212222211221212211112222121111221121121112222111112211111111111111111111111", "positions_angstrom": [[1.927, 1.31, 7.714], [6.638, 7.784, 10.993], [3.949, 4.829, 5.942], [0.362, 1.265, 5.593], [1.901, 1.433, 6.081], [4.692, 8.739, 5.458], [2.432, 6.927, 14.687], [2.369, 4.428, 6.072], [0.528, 1.916, 12.223], [0.579, 6.617, 7.516], [0.296, 6.816, 11.96], [3.946, 6.946, 14.0], [9.398, 4.539, 7.293], [5.057, 4.369, 8.143], [8.849, 8.543, 6.138], [2.846, 0.21, 5.566], [0.11, 9.778, 12.162], [0.757, 1.27, 8.83], [10.086, 7.746, 5.417], [2.122, 8.178, 5.937], [8.762, 1.094, 13.236], [7.976, 5.86, 12.178], [7.41, 8.107, 5.505], [7.438, 3.297, 8.519], [5.737, 2.527, 10.206], [5.612, 6.641, 6.752], [4.464, 8.108, 9.771], [4.071, 7.179, 12.381], [5.364, 5.053, 6.712], [1.146, 4.392, 11.764], [3.829, 2.044, 12.367], [6.166, 9.104, 7.576], [8.04, 3.655, 7.042], [2.858, 2.599, 11.198], [0.215, 5.284, 9.62], [9.208, 8.066, 9.267], [9.86, 1.13, 8.025], [10.273, 0.7, 12.936], [4.974, 3.077, 12.761], [0.687, 2.634, 9.71], [2.357, 2.89, 5.519], [8.534, 9.227, 10.164], [7.401, 6.358, 10.751], [6.804, 4.389, 6.231], [1.282, 2.892, 11.2], [1.598, 4.3, 7.528], [4.473, 0.711, 11.717], [5.981, 8.136, 6.269], [6.856, 0.16, 11.262], [1.528, 5.65, 5.318], [5.616, 0.938, 10.61], [9.491, 1.085, 6.438], [6.109, 3.807, 9.29], [8.904, 10.156, 5.986], [3.611, 9.394, 7.764], [0.962, 7.053, 5.999], [2.986, 1.593, 13.641], [0.25, 8.23, 9.747], [8.507, 6.628, 9.622], [1.066, 0.12, 9.879], [6.392, 5.08, 10.343], [7.477, 9.176, 11.41], [3.394, 7.626, 10.92], [8.875, 8.168, 7.712], [4.966, 9.235, 8.655], [0.256, 5.11, 8.031], [2.387, 8.848, 11.235], [1.007, 5.802, 10.954], [3.306, 9.262, 6.165], [0.909, 9.312, 10.791], [5.235, 0.18, 9.264], [8.444, 2.309, 6.218], [3.032, 6.094, 23.28], [3.066, 9.983, 19.717], [3.028, 0.844, 23.283], [6.644, -0.149, 15.465], [6.53, 8.534, 23.338], [4.836, 7.946, 14.895], [4.777, 0.884, 21.328], [8.972, 3.002, 16.412], [10.031, 4.722, 21.808], [4.78, 2.137, 22.912], [1.281, 7.386, 22.91], [2.619, 3.428, 17.903], [8.279, 7.387, 22.91], [6.067, 7.473, 19.456], [0.931, 6.024, 19.08], [10.078, 10.0, 19.737], [8.279, 0.886, 21.328], [1.28, 2.136, 22.911], [1.341, 0.53, 19.075], [3.031, 8.534, 23.342], [4.992, 0.768, 18.258], [1.282, 3.608, 21.522], [1.276, 0.885, 21.326], [3.031, 3.285, 23.34], [10.029, 6.091, 23.28], [8.277, 6.136, 21.326], [9.993, 5.504, 14.906], [9.842, 8.635, 17.436], [6.528, 6.093, 23.28], [10.03, 3.282, 23.334], [9.84, 7.324, 19.11], [3.033, 9.972, 21.813], [4.891, 9.127, 19.125], [6.53, 0.844, 23.283], [6.53, 4.723, 21.809], [7.464, 2.36, 18.891], [9.93, 4.822, 19.757], [7.883, 6.554, 19.203], [5.01, 2.212, 19.536], [8.28, 8.859, 21.522], [6.53, 9.973, 21.813], [10.031, 8.531, 23.334], [6.531, 3.284, 23.337], [8.386, 0.592, 19.248], [4.778, 6.134, 21.323], [7.82, 7.907, 17.611], [6.57, 4.992, 19.752], [5.146, 9.044, 17.147], [1.738, 1.665, 17.421], [4.78, 3.607, 21.523], [4.78, 7.385, 22.91], [1.158, 9.558, 17.641], [4.757, 3.755, 18.288], [8.281, 2.137, 22.911], [8.31, 4.883, 15.766], [9.161, 3.425, 18.396], [4.78, 8.857, 21.524], [2.824, 5.013, 19.551], [4.945, 0.488, 16.293], [4.776, 5.87, 18.983], [10.032, 9.972, 21.811], [1.284, 8.859, 21.524], [3.031, 4.722, 21.81], [8.28, 3.609, 21.521], [7.452, 6.54, 14.886], [5.748, 5.907, 17.145], [6.647, -0.404, 19.756], [3.597, 7.521, 18.658], [8.869, -0.054, 17.448], [10.03, 0.84, 23.283], [1.279, 6.133, 21.326], [0.813, 4.434, 17.759], [3.187, 5.177, 16.812], [6.814, 8.211, 15.864], [0.364, 0.586, 14.515], [8.648, 0.878, 15.383], [7.944, 8.875, 12.902], [6.178, 4.718, 12.994], [1.338, 5.38, 15.725], [0.978, 6.955, 17.147], [3.046, 2.242, 19.52], [6.705, 3.899, 15.027], [2.501, 6.341, 10.474], [9.164, 8.658, 15.525], [9.312, 7.328, 13.486], [8.411, 5.265, 17.676], [2.887, 8.265, 16.631], [1.724, 3.483, 15.45], [4.963, 4.396, 16.08], [10.152, 1.899, 19.102], [4.529, 5.433, 14.296], [2.009, 1.486, 15.305], [4.164, 2.415, 16.191], [3.199, -0.18, 15.778]]}, "run_times": ["melt and quench of 2 cells with the learned potential PET-MAD, 64 runs (166 atoms): 2,068 to 4,930 s each on 4 vCPUs (AMD EPYC, Intel Xeon).", "r²SCAN relaxation in VASP, 128 runs (166 atoms): 1,004 to 11,550 s each on 16 vCPUs (AMD EPYC, Intel Xeon).", "HSE06 single point in VASP, 4 runs (166 atoms): 1,607 to 2,056 s each on 16 vCPUs (AMD EPYC, Intel Xeon)."]}